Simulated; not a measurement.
{"formula": "ZnNi3B4O10", "space_group": "P1", "property": "electric field gradients and quadrupole couplings", "method": {"name": "r²SCAN+U (U = 2.4 eV on Ni)", "program": "our DFT code", "known_error": "In our tests on 74 crystals, none a known magnet or with a U, 83 quadrupole couplings lay typically 10% from the measured ones, but small ones can be far off, and in four salts with nearly degenerate d orbitals Fe's Mössbauer splittings were mostly 1.6 to 3 times too large."}, "notes": ["The gradients are for atoms at rest. Vzz is the tensor's principal value of largest size. A coupling is the size of eQVzz/h, for the isotope's tabulated quadrupole moment Q (Stone, IAEA, INDC(NDS)-0833, 2021). A site's number counts its element's sites in the structure's order.", "The gradients are those of the magnetic state, whose order, uneven filling of the orbitals or slight distortion can give a site a gradient or an asymmetry that the structure's symmetry forbids. Where it makes a site's atoms differ, the largest is given. An NQR line leaves out the hyperfine field of that order, which would split it.", "The remaining notes are on the crystal's structure and ground state.", "In our tests on oxides of divalent Mn or Ni, the gap in r²SCAN with a U was mostly too narrow, by up to 1.8 eV.", "r²SCAN+U can choose the wrong magnetic order, or give one to a crystal that really has none."], "caution": "Some of these results are doubtful; see the notes after them.", "values": {"sites": {"Zn": {"Vzz_1e21_V_per_m2": 3.06, "asymmetry": 0.5, "isotope": "67Zn", "quadrupole_coupling_size_MHz": 9.02, "highest_NQR_line_MHz": 2.59}, "Ni1": {"Vzz_1e21_V_per_m2": -1.57, "asymmetry": 0.33, "isotope": "61Ni", "quadrupole_coupling_size_MHz": 6.13, "highest_NQR_line_MHz": 3.12}, "Ni2": {"Vzz_1e21_V_per_m2": 2.33, "asymmetry": 0.34, "isotope": "61Ni", "quadrupole_coupling_size_MHz": 9.14, "highest_NQR_line_MHz": 4.66}, "Ni3": {"Vzz_1e21_V_per_m2": -1.37, "asymmetry": 0.91, "isotope": "61Ni", "quadrupole_coupling_size_MHz": 5.38, "highest_NQR_line_MHz": 3.04}, "B1": {"Vzz_1e21_V_per_m2": 2.77, "asymmetry": 0.45, "Vzz_axis": "at 89° to its shortest bond (to O)", "isotope": "11B", "quadrupole_coupling_size_MHz": 2.72, "highest_NQR_line_MHz": 1.4}, "B2": {"Vzz_1e21_V_per_m2": 2.66, "asymmetry": 0.47, "Vzz_axis": "at 90° to its shortest bond (to O)", "isotope": "11B", "quadrupole_coupling_size_MHz": 2.61, "highest_NQR_line_MHz": 1.35}, "B3": {"Vzz_1e21_V_per_m2": 2.64, "asymmetry": 0.48, "Vzz_axis": "at 89° to its shortest bond (to O)", "isotope": "11B", "quadrupole_coupling_size_MHz": 2.59, "highest_NQR_line_MHz": 1.34}, "B4": {"Vzz_1e21_V_per_m2": 2.76, "asymmetry": 0.44, "Vzz_axis": "at 89° to its shortest bond (to O)", "isotope": "11B", "quadrupole_coupling_size_MHz": 2.71, "highest_NQR_line_MHz": 1.4}, "O1": {"Vzz_1e21_V_per_m2": 8.64, "asymmetry": 0.66, "isotope": "17O", "quadrupole_coupling_size_MHz": 5.35, "highest_NQR_line_MHz": 1.5}, "O2": {"Vzz_1e21_V_per_m2": 8.45, "asymmetry": 0.68, "isotope": "17O", "quadrupole_coupling_size_MHz": 5.23, "highest_NQR_line_MHz": 1.46}, "O3": {"Vzz_1e21_V_per_m2": -5.25, "asymmetry": 0.86, "isotope": "17O", "quadrupole_coupling_size_MHz": 3.25, "highest_NQR_line_MHz": 0.879}, "O4": {"Vzz_1e21_V_per_m2": -4.89, "asymmetry": 0.83, "isotope": "17O", "quadrupole_coupling_size_MHz": 3.02, "highest_NQR_line_MHz": 0.822}, "O5": {"Vzz_1e21_V_per_m2": -10.5, "asymmetry": 0.24, "isotope": "17O", "quadrupole_coupling_size_MHz": 6.48, "highest_NQR_line_MHz": 1.92}, "O6": {"Vzz_1e21_V_per_m2": -6.6, "asymmetry": 0.85, "isotope": "17O", "quadrupole_coupling_size_MHz": 4.08, "highest_NQR_line_MHz": 1.11}, "O7": {"Vzz_1e21_V_per_m2": -6.04, "asymmetry": 0.88, "isotope": "17O", "quadrupole_coupling_size_MHz": 3.74, "highest_NQR_line_MHz": 1.01}, "O8": {"Vzz_1e21_V_per_m2": -10.5, "asymmetry": 0.22, "isotope": "17O", "quadrupole_coupling_size_MHz": 6.49, "highest_NQR_line_MHz": 1.93}, "O9": {"Vzz_1e21_V_per_m2": -5.1, "asymmetry": 0.82, "isotope": "17O", "quadrupole_coupling_size_MHz": 3.16, "highest_NQR_line_MHz": 0.861}, "O10": {"Vzz_1e21_V_per_m2": -5.24, "asymmetry": 0.85, "isotope": "17O", "quadrupole_coupling_size_MHz": 3.24, "highest_NQR_line_MHz": 0.879}}}, "structure": {"cell": {"a": 3.104, "b": 6.178, "c": 9.135, "alpha": 104.26, "beta": 90.3, "gamma": 91.89}, "sites": [["Zn", "1a", -0.0001, 0.0019, 0.0042], ["Ni", "1a", 0.4613, 0.4207, 0.7079], ["Ni", "1a", 0.4926, 0.8372, 0.2565], ["Ni", "1a", 0.9731, 0.5947, 0.463], ["B", "1a", 0.0375, 0.5332, 0.0013], ["B", "1a", 0.0661, 0.0933, 0.5276], ["B", "1a", 0.3982, 0.3371, 0.1936], ["B", "1a", 0.4319, 0.8964, 0.7175], ["O", "1a", 0.1785, 0.3574, 0.0609], ["O", "1a", 0.2888, 0.0722, 0.6592], ["O", "1a", 0.4732, 0.5239, 0.3087], ["O", "1a", 0.478, 0.6918, 0.62], ["O", "1a", 0.5034, 0.9413, 0.8668], ["O", "1a", 0.5103, 0.1258, 0.186], ["O", "1a", 0.9589, 0.3081, 0.5393], ["O", "1a", 0.9648, 0.4923, 0.852], ["O", "1a", 0.9923, 0.7384, 0.1008], ["O", "1a", 0.9886, 0.9094, 0.4124]], "relaxed_in": "r²SCAN+U (U = 2.4 eV on Ni)", "starting_structure": "a calculated one from the Materials Project"}, "ground_state": {"method": "r²SCAN+U", "program": "our DFT code", "energy_above_hull_meV_per_atom": 19, "magnetic_order": "antiferromagnetic"}, "notes_on_the_results": {"notes": ["By Löwdin's projections, B1's p orbital along the axis of Vzz holds 0.52 electrons, and the two across it 0.63 each on average; B2's p orbital along the axis of Vzz holds 0.52 electrons, and the two across it 0.63 each on average; B4's p orbital along the axis of Vzz holds 0.52 electrons, and the two across it 0.63 each on average. These counts move charge from anions to cations, so they compare only between sites with like neighbours, and to about 0.03 electron. In our tests an imbalance of under 0.2 electron followed the gradient poorly.", "The gradient at Ni1, Ni2 and Ni3 is less sure than the known error says. In our repeats of gradients over 0.3 × 10²¹ V/m² that passed our other checks, our DFT code's and VASP's sizes differed by over a quarter at 17 of 48 sites of Ni and 12 of 44 of Ir, against 4% of all others.", "Where the asymmetry is near 1, Vzz's sign and axis say little."]}, "run_times": {"this_property": ["Our DFT code, r²SCAN+U single point with electric field gradients (36 atoms, 120 k-points, spin-polarised): 82 s on 16 vCPUs (AMD EPYC).", "Our DFT code, r²SCAN+U single point (36 atoms, 120 k-points, spin-polarised): 70 s on 16 vCPUs (AMD EPYC).", "Together these used 41 vCPU-minutes."]}}